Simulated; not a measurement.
{"formula": "Zr2NbGe", "space_group": "P4/mmm", "property": "optical response and colour of a metal", "method": {"name": "r²SCAN", "program": "dft", "known_error": "In our tests on 21 metals, its reflectance near 633 nm missed the measured one by 4 percentage points in the median, but by 19 to 28 in copper, TiN and AuAl₂, and in an earlier test by 38 in VN."}, "notes": ["The spectrum is that of independent particles, without local fields or spin–orbit coupling. The free electrons' damping isn't calculated, but taken as 0.1 eV. The transitions between bands are smeared by 0.1 eV, and their lifetimes, which would smooth peaks and dips, are left out.", "A reflectance is a flat surface's at normal incidence, and the colour is that of its mirror reflection in daylight. They and ε are means over polarisations. The film is free-standing and has that mean ε, and the sunlight is AM1.5G. The sphere is far smaller than the wavelength, and a value for a range is a mean over photon energy. The dip is the lowest clear local minimum from 390 to 750 nm, and its place is only rough.", "The lowest plasmon is taken as the first energy at which ε₁ rises through zero with an ε₂ under 2, or under 5 if that zero is sharp. The strongest peak of energy loss can lie far higher. Over 8 eV ε₁ often grazes zero, so the plasmon can be many eV wide, and another zero could have counted. Its energy hasn't been tested against measurement."], "structure": {"cell": {"a": 3.545, "c": 6.161}, "sites": [["Zr", "2g", 0, 0, 0.2604], ["Nb", "1c", 0.5, 0.5, 0], ["Ge", "1d", 0.5, 0.5, 0.5]], "relaxed_in": "r²SCAN", "starting_structure": "a guess, made by putting other elements into a known structure and scaling its cell"}, "values": {"unscreened_plasma_energy_of_free_electrons_eV": 3.9, "least_unscreened_plasma_energy_over_polarisations_eV": 3.43, "polarisation_of_plasmon_and_onset": "across c", "lowest_plasmon_eV": 10.15, "interband_onset_eV": null, "reflectance_percent": {"450 nm": 55, "550 nm": 54, "633 nm": 54, "650 nm": 54}, "permittivity_at_633_nm": {"ε1": 4.1, "ε2": 24}, "dip_in_reflectance": {"wavelength_nm": 600, "reflectance_percent": 53}, "interband_ε2": {"0.5 eV": 60, "0.75 eV": 44, "1 eV": 38, "1.25 eV": 32, "1.5 eV": 28, "2 eV": 23, "3 eV": 17, "5 eV": 9.1}, "colour_CIELAB": {"L*": 78, "a*": -1, "b*": -1, "C*": 1}, "sunlight_absorbed_by_an_opaque_piece_percent": 42, "daylight_through_a_10_nm_film_percent": 19, "width_of_hyperbolic_range_eV": 0.0, "absorption_of_a_small_sphere_in_water_um2_per_um3": {"400 to 700 nm": 12, "700 to 1350 nm": 4.5}, "mean_interband_ε2_from_800_to_2500_nm": 39}, "ground_state": {"method": "r²SCAN", "program": "dft", "energy_above_hull_meV_per_atom": 199, "magnetic_order": "none"}, "notes_on_the_results": {"notes": ["The free electrons' plasma energy is 3.90 eV (4.1 across c and 3.4 along c). The plasmon is given for light polarised across c, where the crystal conducts best. That polarisation's ε₁ first rises through zero at 1.04 eV, but with an ε₂ of 33 that is too damped to count as a plasmon. The lowest zero that is sharp, or has little loss, is the plasmon at 10.15 eV.", "For light polarised across c, the ε₂ of the transitions between bands is already over 1 at 0.3 eV, the lowest energy that is looked at, so no onset is given. A clear window, in which it stays under 1 just above the plasmon, is looked for only where the plasmon lies under 5 eV.", "At 633 nm, depending on the polarisation, it reflects 56% across c and 50% along c, a contrast of 6 points.", "The absorption of a small sphere of it in water has no strong, clear peak between 0.5 and 5 eV, but rises to 52 μm² per μm³ by 5 eV. The sphere's plasmon needs ε₁ near −3.5 and a small ε₂.", "From 1.29 eV to 1.81 eV, ε₁ is negative for one polarisation and positive for another, and that is the widest of several such stretches. But to count as hyperbolic it has to be larger in size than ε₂ in both, and no such range is 0.05 eV wide. Within that stretch it comes nearest at 1.52 eV, where ε is 5.5 + 27i across c and −5.5 + 30i along c."]}, "run_times": {"this_property": ["r²SCAN single point with independent-particle optics (4 atoms, 720 k-points, 180-point k-mesh for the optics, 65 bands, k·p interpolation between the k-points): 39 s on 4 vCPUs (AMD EPYC)."]}}